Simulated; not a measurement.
{"material": "amorphous Si₃₃Te₄₉Se₁₈", "nominal_atomic_percent": {"Se": 18.0, "Si": 33.0, "Te": 49.0}, "how_its_cells_were_made": "A learned potential (a NEP) cooled 6 melts of about 100 atoms (starting temperature 1200 K) at 0.7 K/ps, under 0.3 GPa, and another, PET-MAD, annealed them. VASP, in r²SCAN+rVV10 without spin, then relaxed each glass's atoms and volume at 0 K. The melts were cooled under a load, which was chosen to bring six trial glasses near their measured densities. So fast a quench leaves more disorder than a real glass has, and the composition may really crystallise or unmix.", "cells": 6, "density": {"method": "The volume that VASP's r²SCAN+rVV10 gave after the learned potential's quench.", "known_error": "It was about 4% under the measured density in 32 chalcogenide glasses and films.", "g_per_cm3": 4.06}, "thermal_conductivity": {"method": "Calculated by the harmonic theory of Allen and Feldman, in r²SCAN+rVV10 without spin, by our plane-wave PAW DFT code. That relaxed each cell's atoms again at its volume, to 0.003 eV/Å, and found its force constants by perturbation theory, at 300 eV and Γ. They were interpolated to 4×4×4 wavevectors, with the long-ranged forces of the Born charges. Those forces are left out in cells 2 and 4, where the filled and empty levels at that k-point, which may be a defect's, lie within 0.5 eV, and the levels there are smeared by 0.05 eV. A mode's diffusivity sums its couplings to the others by the heat flux, and we gave that sum's delta function a Gaussian's standard deviation of 0.37 to 0.38 meV, which is four spacings of the lower half of the modes. The modes have Bose–Einstein statistics, and the structure is frozen at every temperature. Anharmonicity, the long free paths of sound waves, any electrons' heat and a film's interfaces are left out.", "known_error": "It usually reads low, and it failed its check on changes. For about 35 chalcogenide glasses and films at room temperature, it gave a median of about 0.75 of the measured value, and 0.6 to 1.15 for eight in ten. Most bulk selenides read about 0.7, as did Ge₂Sb₂Te₅, the best-measured film, while one laboratory's films and two Te-rich glasses mostly read high. It followed the changes among bulk Ge–Ga–Se glasses, but among like tellurides it did worse than assuming none. Other temperatures are unchecked, and many such glasses soften or crystallise below 600 K.", "numerical_tests": "In tests on about ten chalcogenide cells, another k-point moved the value at 300 K by up to 4%, and the recommended 500 eV by about 1% at most. Leaving out the Born charges' forces lowered it by 2 to 6%. VASP's force constants, with our own sum, gave 7% more in one cell. Twice the atoms moved GeSe₂'s by −1 ± 3%.", "cautions": ["Some of these results are doubtful; see the notes after them."], "at_300_k_w_per_m_k": 0.117, "its_standard_error_over_the_cells": 0.004, "by_cell_at_300_k_w_per_m_k": {"1": 0.102, "2": 0.117, "3": 0.126, "4": 0.128, "5": 0.117, "6": 0.115}, "thermal_diffusivity_at_300_k_mm2_per_s": 0.109, "by_temperature_w_per_m_k": {"100 K": 0.102, "150 K": 0.11, "200 K": 0.114, "250 K": 0.116, "300 K": 0.117, "400 K": 0.119, "500 K": 0.12, "600 K": 0.12}, "notes_on_the_results": {"cautions": ["In cell 4, some interpolated modes away from Γ are imaginary, and are left out."]}}, "minimum_thermal_conductivity": {"method": "Cahill and Pohl's formula, for comparison, with the speeds of sound from Voigt's averages of VASP's r²SCAN+rVV10 elastic constants. For those a learned potential proposed how the ions follow a strain.", "known_error": "It reads high. For about 35 chalcogenides, the value at 300 K was a median 1.3 times the measured one, and 1.1 to 2.1 for eight in ten. Such cells' Young's moduli average about 14% under the measured ones, so the speeds are probably a little low.", "longitudinal_and_transverse_speeds_km_per_s": [2.17, 1.19], "at_300_k_w_per_m_k": 0.23, "at_high_temperature_w_per_m_k": 0.24}, "thermodynamics": {"method": "Our harmonic sums over the same r²SCAN+rVV10 modes of our DFT code, at constant volume.", "known_error": "They weren't checked against measurements. They leave out anharmonicity, expansion, the glass transition and the configurational entropy.", "heat_capacity_j_per_g_k": {"100 K": 0.183, "150 K": 0.219, "200 K": 0.242, "250 K": 0.256, "300 K": 0.265, "400 K": 0.275, "500 K": 0.28, "600 K": 0.283}, "vibrational_entropy_at_300_k_j_per_k_and_mole_of_atoms": 39.5, "zero_point_energy_mev_per_atom": 33.2}, "vibrations": {"method": "Our sums over the same harmonic r²SCAN+rVV10 modes and Allen–Feldman diffusivities of our DFT code, with the cells pooled. A participation ratio is 1 where all atoms share a mode's energy equally.", "known_error": "They weren't checked against measurements. In four cells of various glasses, VASP's wavenumbers agreed within about 5 cm⁻¹ (root mean square). So small a cell describes the lowest band poorly, and overstates a localised mode's participation ratio.", "columns": ["per cent of the modes", "their mean diffusivity in mm²/s", "per cent of the conductivity at 300 K", "their mean participation ratio at Γ", "per cent of the infrared intensity at Γ, by the Born charges of cells 1, 3, 5 and 6"], "by_wavenumber_per_cm": {"0 to 50": [17.7, 0.273, 48.3, 0.33, 1.1], "50 to 100": [26.3, 0.128, 33.5, 0.35, 3.2], "100 to 150": [14.0, 0.056, 7.7, 0.22, 3.1], "150 to 200": [8.2, 0.01, 0.8, 0.09, 1.7], "200 to 250": [2.6, 0.003, 0.1, 0.05, 3.4], "250 to 300": [2.1, 0.005, 0.1, 0.05, 6.1], "300 to 350": [8.7, 0.039, 2.8, 0.08, 36.4], "350 to 400": [10.9, 0.07, 5.8, 0.13, 34.4], "400 to 450": [6.0, 0.02, 0.9, 0.07, 8.2], "450 to 500": [3.1, 0.003, 0.1, 0.04, 2.3], "500 to 550": [0.3, 0.0, 0.0, 0.02, 0.1]}}, "dielectric_response": {"method": "Perturbation theory in r²SCAN+rVV10 by our DFT code, on one shifted k-point, with the ions' part from the harmonic modes at Γ. One soft mode can dominate that part in a cell, so these are medians over cells 1, 3, 5 and 6.", "known_error": "These weren't checked against measurements, and defect levels in a quenched cell's gap can inflate them. In 99 chalcogenide cells the electronic constant was a median 6% above that of a method in VASP, and the static one 9%.", "electronic_dielectric_constant": 7.31, "static_dielectric_constant": 10.9, "mean_born_charges_e": {"Se": -1.36, "Si": 1.86, "Te": -0.75}}, "run_times": ["r²SCAN+rVV10 relaxation, perturbation theory with a field and Allen–Feldman sums in our DFT code, 4 runs (100 atoms): 978 to 2,330 s each on 16 vCPUs (AMD EPYC).", "r²SCAN+rVV10 relaxation, perturbation theory and Allen–Feldman sums in our DFT code, 2 runs (100 atoms): 1,022 to 2,073 s each on 16 vCPUs (AMD EPYC)."]}